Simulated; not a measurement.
{"formula": "Al2V4O9", "space_group": "C2/c", "property": "magnetic ground state among collinear orders", "method": {"name": "r²SCAN+U (U = 1 eV on V)", "program": "dft", "known_error": "On oxides and halides with a U in our tests, it told rightly whether a magnet has a net moment or is an antiferromagnet in 158 of 184, missed measured ordered moments by 0.3 μB on average, and gave an order to 10 of 11 that really have none. Its competing phases and elements may have used one too. Put on one zero, their energies agreed within 0.13 meV per atom in nine of ten, but about one magnetic run in fifty ended in another state."}, "notes": ["The moments are spins alone, and a site's is that within a sphere whose radius is about 0.4 of its atom's shortest bond.", "A label such as V1 counts that element's sites, in the structure's order.", "In our tests on oxides, the gap in r²SCAN with a U missed measured ones by 0.5 eV on average, and was about as often too wide as too narrow.", "With a U, an order of the d orbitals can distort a crystal far more than it really does."], "caution": "Some of these results are doubtful; see the notes after them.", "structure": {"cell": {"a": 8.612, "b": 4.951, "c": 13.522, "beta": 90.79}, "sites": [["Al", "8f", 0.001, 0.0047, 0.1504], ["V", "8f", 0.1643, 0.5, 0.0169], ["V", "8f", 0.165, 0.4909, 0.8139], ["O", "4e", 0, 0.2917, 0.25], ["O", "8f", 0.0098, 0.3272, 0.914], ["O", "8f", 0.1467, 0.1419, 0.7525], ["O", "8f", 0.1605, 0.1953, 0.4141], ["O", "8f", 0.1735, 0.1471, 0.0859]], "relaxed_in": "r²SCAN+U (U = 1 eV on V)", "starting_structure": "a calculated one from the Alexandria database"}, "values": {"magnetic_order": "antiferromagnetic", "kind_of_order_is_decided_in_this_method": false, "net_moment_μB_per_formula_unit": 0.0, "site_moments_μB": {"V1": [1.51, -1.51], "V2": [1.49, -1.49]}, "list_of_orders": [{"order": "the ground state's order (spins opposed in none of the V–V pairs at 2.78 Å, 1/3 at 2.91 Å and 1/3 at 3.33 Å)", "energy_meV_per_magnetic_atom": -5.8}, {"order": "spins opposed in none of the V–V pairs at 2.78 Å, 1/3 at 2.91 Å and 2/3 at 3.33 Å", "energy_meV_per_magnetic_atom": -5.6}, {"order": "spins opposed in all of the V–V pairs at 2.78 Å, 2/3 at 2.91 Å and 2/3 at 3.33 Å", "energy_meV_per_magnetic_atom": -5.0}, {"order": "spins opposed in all of the V–V pairs at 2.78 Å, 2/3 at 2.91 Å and 1/3 at 3.33 Å", "energy_meV_per_magnetic_atom": -4.7}, {"order": "parallel spins", "energy_meV_per_magnetic_atom": 0}]}, "ground_state": {"method": "r²SCAN+U", "program": "dft", "energy_above_hull_meV_per_atom": 30}, "notes_on_the_results": {"notes": ["By their coarse meshes of k-points, the list's energies can be several meV off.", "The crystal's relaxation began in space group P-3c1 with 30 atoms in the primitive cell, and didn't keep that symmetry.", "The magnetic order is undecided, since the states that were compared may fill their orbitals differently. The values are for the one that ends lowest. Spins are parallel out to 2.75 Å, and opposed in all of the V1–V1 pairs at 2.86 Å and in none at 2.92 Å. The spins form (100) layers 1.5 to 2.8 Å apart, two up and two down.", "This is the lowest state found from 53 collinear starts. The list's distances and energies, per V, are from rougher runs with fewer k-points, on the structure relaxed from parallel spins. With the two compared states relaxed and with the full k-points, this state lies 22 meV per V below parallel spins. In rougher runs, whose k-points may differ, another magnetic order has nearly the lowest one's energy, and a gap in r²SCAN+U that is about 0.5 eV wider. The list leaves out further states, from −4.0 up.", "This order ends lower than in the list, after a relaxation that shifts atoms by up to 0.05 Å.", "This order drops a symmetry axis through the V ions, whose partly filled d level can then take a filling of its orbitals that parallel spins may have missed. So its difference from parallel spins may not be a coupling of the spins, and the order is in doubt.", "The electrons with a U may settle in several states, and this is the lowest that a search found in this cell. The orbitals with a U have less symmetry than the starting structure, and the atoms were free to follow."]}}